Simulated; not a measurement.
{"formula": "AlP", "space_group": "F-43m", "property": "quasiparticle band gap", "method": {"name": "G₀W₀ from r²SCAN, without phonons or spin–orbit coupling", "program": "dft", "known_error": "In our tests on 44 semiconductors without heavy atoms, none an oxide, G₀W₀ from r²SCAN missed the measured band gap by 0.15 eV on average, and was more often too wide."}, "notes": ["The DFT code gives the quasiparticle levels, and our own scripts extrapolate them in plane waves and k-points and interpolate them onto a denser mesh of k-points."], "structure": {"cell": {"a": 5.479}, "sites": [["Al", "4a", 0, 0, 0], ["P", "4c", 0.25, 0.25, 0.25]], "relaxed_in": "r²SCAN", "starting_structure": "a measured one from the Crystallography Open Database"}, "values": {"band_gap_eV": 2.72, "gap_type": "indirect", "valence_top_at": "Γ", "conduction_bottom_at": "X", "least_direct_gap_eV": 4.49, "least_direct_gap_at": "Γ", "numerical_error_eV": 0.08, "quasiparticle_weight_at_valence_top": 0.77, "quasiparticle_weight_at_conduction_bottom": 0.8, "gap_between_the_same_states_in_r²SCAN_eV": 1.93, "gap_between_the_same_states_with_bare_exchange_eV": 7.5}, "measured": ["The measured band gap is 2.5 eV, an indirect gap, at an unstated temperature, taken here to be of the form with space group F-43m (quoted by Ahmed et al., RSC Advances, 2026).", "A measured gap includes the effects of vibrations and of spin–orbit coupling, which usually narrow it, and an optical one is lower again by the exciton's binding. Where the gap is indirect, a value that isn't said to be direct or indirect may be the lowest direct gap.", "Measured: band gap 2.52 eV (0 K, indirect).", "Measured: band gap 2.45 eV (300 K, indirect).", "Measured: band gap 2.42 eV (298 K).", "Measured: smallest direct gap 3.62 eV.", "Measured: smallest direct gap 3.62 eV (zincblende, 298 K).", "Measured: smallest direct gap 3.62 eV (zincblende, 300 K, excitonic gap, photoluminescence)."], "ground_state": {"method": "r²SCAN", "program": "dft", "energy_above_hull_meV_per_atom": 0, "band_gap_eV": 1.93, "magnetic_order": "none"}, "notes_on_the_results": {"notes": ["On 128 k-points, with the screening and the empty bands cut off at 100 eV, G₀W₀'s gap is an unconverged 2.46 eV. Extrapolating the mesh, from 64 and 128 points, changes that by +0.08 eV. Extrapolating the basis, by runs with harder PAW files and cutoffs of up to 600 eV on a coarser mesh, changes it by +0.18 eV. The numerical error is about ±0.08 eV, mostly from the k-mesh."]}, "run_times": {"this_property": ["G₀W₀@r²SCAN quasiparticle energies with their ground state, 6 runs (2 atoms): from 2 s (2×2×2 k-mesh, 97 bands, 100 eV screening cutoff) to 2.3 min (2×2×2 k-mesh, 1,380 bands, 600 eV screening cutoff) on 4 vCPUs, summing to 3.3 min.", "r²SCAN single point with band energies (2 atoms, 6×6×6 k-mesh, bands at 9 k-points): 1 s on 4 vCPUs (AMD EPYC 9R45).", "Together these used 13 vCPU-minutes."]}}